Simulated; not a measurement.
{"formula": "BaLuCuFeO5", "space_group": "P4mm", "property": "shifts of the vibrations at Γ with pressure", "method": {"name": "harmonic modes at Γ, from force constants by displacements in r²SCAN+U, in cells with 2% less and more volume, with the shape and atoms relaxed, in the same magnetic order", "program": "The DFT code, with our own scripts for the modes and their slopes", "known_error": "We haven't tested a magnet's slopes against measurement, but in 14 insulators without moments, half of 62 measured slopes, all under 10 cm⁻¹ per GPa, were met within 0.4."}, "notes": ["A Grüneisen parameter is −d ln ν/d ln V, and a slope is that times the frequency over the bulk modulus, both at zero pressure and 0 K.", "In our tests, two codes' Grüneisen parameters differed by up to 0.15 for lines above 170 cm⁻¹, and mostly by up to 0.4 for those from 90 to 150, and none under 90 was compared. For a line near 90 cm⁻¹ that pressure softens fast, they were −5.9 and −4.4.", "Polar modes are taken at their transverse frequencies.", "The remaining notes are on the crystal's structure and ground state.", "r²SCAN binds monovalent Cu in oxides too weakly against divalent Cu and the metal, by about 0.1 eV for each Cu atom in our test against measurement. So it makes Cu₂O unstable against CuO and Cu, though the real one is stable.", "r²SCAN+U can choose the wrong magnetic order, or give one to a crystal that really has none."], "caution": "Some of these results are doubtful; see the notes after them.", "structure": {"cell": {"a": 3.834, "c": 7.784}, "sites": [["Ba", "1a", 0, 0, 0], ["Lu", "1a", 0, 0, 0.4647], ["Cu", "1b", 0.5, 0.5, 0.26], ["Fe", "1b", 0.5, 0.5, 0.7043], ["O", "1b", 0.5, 0.5, 0.9424], ["O", "2c", 0.5, 0, 0.2809], ["O", "2c", 0.5, 0, 0.6346]], "relaxed_in": "r²SCAN+U (U = 2.5 eV on Fe)", "starting_structure": "a calculated one from the Materials Project"}, "values": {"highest_mode_slope_cm-1_per_GPa": 3.5, "highest_mode_gruneisen_parameter": 0.55, "least_gruneisen_parameter_of_modes_from_50_cm-1": null, "modes": [{"frequency_cm-1": 82, "symmetry": "E", "allowed_in": "Raman and infrared", "gruneisen_parameter": 2.0, "slope_cm-1_per_GPa": 1.6, "kinetic_energy_and_motion": "Ba 60%, Lu 36%"}, {"frequency_cm-1": 115, "symmetry": "A1", "allowed_in": "Raman and infrared", "gruneisen_parameter": 1.5, "slope_cm-1_per_GPa": 1.7, "kinetic_energy_and_motion": "Ba 67%, Cu 16%"}, {"frequency_cm-1": 129, "symmetry": "E", "allowed_in": "Raman and infrared", "gruneisen_parameter": 1.9, "slope_cm-1_per_GPa": 2.5, "kinetic_energy_and_motion": "Cu 54%, O 27%"}, {"frequency_cm-1": 146, "symmetry": "A1", "allowed_in": "Raman and infrared", "gruneisen_parameter": null, "slope_cm-1_per_GPa": null, "kinetic_energy_and_motion": "Cu 69%"}, {"frequency_cm-1": 155, "symmetry": "E", "allowed_in": "Raman and infrared", "gruneisen_parameter": 1.1, "slope_cm-1_per_GPa": 1.7, "kinetic_energy_and_motion": "Fe 43%, Lu 25%, O 21%"}, {"frequency_cm-1": 161, "symmetry": "B1", "allowed_in": "Raman", "gruneisen_parameter": 2.2, "slope_cm-1_per_GPa": 3.5, "kinetic_energy_and_motion": "O 100%"}, {"frequency_cm-1": 188, "symmetry": "A1", "allowed_in": "Raman and infrared", "gruneisen_parameter": 0.33, "slope_cm-1_per_GPa": 0.6, "kinetic_energy_and_motion": "Lu 53%, Fe 28%, O 16%"}, {"frequency_cm-1": 263, "symmetry": "E", "allowed_in": "Raman and infrared", "gruneisen_parameter": 1.64, "slope_cm-1_per_GPa": 4.3, "kinetic_energy_and_motion": "O 95%"}, {"frequency_cm-1": 314, "symmetry": "A1", "allowed_in": "Raman and infrared", "gruneisen_parameter": 0.44, "slope_cm-1_per_GPa": 1.4, "kinetic_energy_and_motion": "O 68%, Fe 25%"}, {"frequency_cm-1": 317, "symmetry": "E", "allowed_in": "Raman and infrared", "gruneisen_parameter": 0.64, "slope_cm-1_per_GPa": 2.1, "kinetic_energy_and_motion": "O 73%, Fe 21%"}, {"frequency_cm-1": 350, "symmetry": "E", "allowed_in": "Raman and infrared", "gruneisen_parameter": 1.02, "slope_cm-1_per_GPa": 3.6, "kinetic_energy_and_motion": "O 83%"}, {"frequency_cm-1": 359, "symmetry": "B1", "allowed_in": "Raman", "gruneisen_parameter": 0.95, "slope_cm-1_per_GPa": 3.4, "kinetic_energy_and_motion": "O 100%"}, {"frequency_cm-1": 477, "symmetry": "A1", "allowed_in": "Raman and infrared", "gruneisen_parameter": 0.25, "slope_cm-1_per_GPa": 1.2, "kinetic_energy_and_motion": "O 93%"}, {"frequency_cm-1": 549, "symmetry": "E", "allowed_in": "Raman and infrared", "gruneisen_parameter": 1.25, "slope_cm-1_per_GPa": 7.0, "kinetic_energy_and_motion": "O 96%; stretches Fe–O"}, {"frequency_cm-1": 606, "symmetry": "E", "allowed_in": "Raman and infrared", "gruneisen_parameter": 0.54, "slope_cm-1_per_GPa": 3.3, "kinetic_energy_and_motion": "O 87%; stretches Cu–O"}, {"frequency_cm-1": 625, "symmetry": "A1", "allowed_in": "Raman and infrared", "gruneisen_parameter": 0.55, "slope_cm-1_per_GPa": 3.5, "kinetic_energy_and_motion": "O 82%, Fe 17%; stretches Fe–O"}], "bulk_modulus_GPa": 99, "percent_change_of_axes_for_1_percent_of_volume": {"a": 0.09, "c": 0.82}}, "ground_state": {"method": "r²SCAN+U", "program": "dft", "energy_above_hull_meV_per_atom": 2, "magnetic_order": "antiferromagnetic"}, "notes_on_the_results": {"notes": ["The line at 146 cm⁻¹ moves too unevenly on the two sides to have a single slope. Squeezing and stretching give Grüneisen parameters of 2.14 and 0.93. Any other figure for such a line is the mean of the two sides', and counts as no value.", "Its harmonic spectrum, by frozen waves, has a mode of 63i cm⁻¹ at M, so the crystal may distort at 0 K, and all of this is for the undistorted structure.", "The remaining notes are on the crystal's structure and ground state.", "The crystal has moments on Cu, which has no U, and in our tests on such compounds the gap in r²SCAN+U was typically a third of HSE06's."]}, "run_times": {"this_property": ["r²SCAN+U relaxation in a fixed cell, 7 runs (18 atoms, 200 k-points, spin-polarised): from 22 s (2 steps) to 47 s (5 steps) on 16 vCPUs (AMD EPYC), summing to 3.9 min.", "r²SCAN+U finite-difference Γ-point phonons with their ground state, 3 runs (18 atoms, 100 k-points, spin-polarised): 3.6 to 5.0 min each on 16 vCPUs (Intel Xeon), summing to 13 min.", "Together these used 4.6 vCPU-hours."]}}